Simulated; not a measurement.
{"formula": "ZnMnTiS4", "space_group": "Imma", "property": "a calculation that gave no result", "of": {"calculation": "magnetocrystalline anisotropy", "settings": {"functional": "r2SCAN", "self-consistent": false}}, "method": {"name": "magnetocrystalline anisotropy, for the crystal as relaxed in r²SCAN", "program": "dft"}, "notes": ["The remaining notes are on the crystal's structure and ground state.", "Without a U, r²SCAN can turn an insulating sulfide or selenide with moments into a metal, as r²SCAN did GaV₄S₈ in our tests, though most such metals had no gap in HSE06 either.", "r²SCAN can give a metal moments that are too large, or that the real one lacks, and can choose the wrong order."], "caution": "The crystal's structure or ground state is in some doubt; see the notes after the results.", "structure": {"cell": {"a": 7.11, "b": 7.142, "c": 10.411}, "sites": [["Zn", "4e", 0, 0.25, 0.6142], ["Mn", "4a", 0, 0, 0], ["Ti", "4c", 0.25, 0.25, 0.25], ["S", "8h", 0, 0.0126, 0.2495], ["S", "8i", 0.2372, 0.25, 0.0158]], "relaxed_in": "r²SCAN", "starting_structure": "a calculated one from the Alexandria database"}, "ground_state": {"method": "r²SCAN", "program": "dft", "energy_above_hull_meV_per_atom": 54, "magnetic_order": "antiferromagnetic", "kind_of_order_is_decided_in_this_method": false}, "notes_on_the_results": {"notes": ["The anisotropy is not settled, since the spins' response to spin–orbit coupling comes out unstable. An unstable response may be the method's fault, or the calculated collinear order may be no minimum.", "The remaining notes are on the crystal's structure and ground state.", "The magnetic order is undecided, since the lowest states are too close to rank with confidence."]}, "run_times": {"this_calculation": ["r²SCAN single point with force-theorem magnetic anisotropy, stopped by an error, 3 runs (14 atoms, 6×6×6 k-mesh, spin-polarised): 57 s to 3.7 min each on 16 vCPUs (AMD EPYC), summing to 5.9 min."]}}